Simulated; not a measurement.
{"formula": "Be2Te7Cl6", "space_group": "Pnnm", "property": "point defect", "of": {"defect": "O on Cl's site", "site": ["Cl", "8h", 0.143, 0.1508, 0.1453]}, "method": {"name": "HSE06 supercell at one k-point, with the atoms held where r²SCAN+rVV10 left them after a search in PBEsol, and corrected for its size", "program": "VASP 6.6.1, with our DFT code for the band gap and the permittivities, and pydefect 0.10.1 for the correction", "known_error": "Only two deep acceptors' levels were checked, which were 0.06 and 0.13 eV deeper than measured; it binds localised holes less deeply than our study in r²SCAN, by up to 2 eV in the widest gaps."}, "notes": ["Only the nearest neighbours are listed, so longer bonds may be left out.", "The remaining notes are on the crystal's structure and ground state.", "The gap in r²SCAN+rVV10 is typically 20 to 30% too narrow, by our tests.", "With spin–orbit coupling a gap in r²SCAN+rVV10 is usually too narrow, so it needn't be nearer the real one than the gap without."], "caution": "Some of these results are doubtful; see the notes after them.", "values": {"host_band_gap_eV": 1.8, "stable_charges": [1, 0, -1], "transition_levels": [{"charges": "+1/0", "above_valence_band_eV": 0.31, "below_conduction_band_eV": 1.49}, {"charges": "0/-1", "above_valence_band_eV": 0.53, "below_conduction_band_eV": 1.27}]}, "structure": {"cell": {"a": 5.427, "b": 9.772, "c": 16.58}, "sites": [["Be", "4e", 0, 0, 0.0803], ["Te", "2c", 0, 0.5, 0], ["Te", "4f", 0, 0.5, 0.2408], ["Te", "8h", 0.1689, 0.1105, 0.3699], ["Cl", "4g", 0.2437, 0.9136, 0], ["Cl", "8h", 0.143, 0.1508, 0.1453]], "relaxed_in": "r²SCAN+rVV10", "starting_structure": "a measured one from the Crystallography Open Database"}, "ground_state": {"method": "r²SCAN+rVV10", "program": "our DFT code", "energy_above_hull_meV_per_atom": 0, "magnetic_order": "none"}, "notes_on_the_results": {"notes": ["Charges from +1 to −1 were calculated, in a supercell of 60 atoms whose images lie 10.9 Å apart. There, at one mean-value k-point, away from Γ, VASP relaxed eleven defect structures with PBEsol, and then, with r²SCAN+rVV10, the best at each charge that the defect held. A relaxation stops, often at its first step in the second functional, once it is predicted to gain under 4 meV more in the first or 8 meV in the second, and that gain is counted. One that runs out of steps may have up to 50 meV left. The size correction (after Kumagai and Oba) uses a static permittivity taken as 10.2 to 19.2 by axis. In our DFT code's perturbation theory with r²SCAN a polar vibration is too near zero in frequency to fix the permittivity, and that vibration is taken as real and very soft. Of two sites it is on the one that is lowest at a charge of −1, by 0.05 eV in PBEsol. Its other charges were started only there, and on another site its levels may differ.", "VASP then ran HSE06 on four of the defect's structures and on the perfect cell, with the atoms held. Those are the states that were stable in r²SCAN or might become so, and the hybrid hasn't tested any other charge. The valence-band top is the perfect cell's highest level, moved by r²SCAN's step from its k-point to the true top, and the gap of 1.8 eV is HSE06's by our DFT code. These values leave out spin–orbit coupling, which narrows the ground state's gap by 0.16 eV.", "As the Fermi level rises through the gap, the defect's charge goes from +1 to 0, then −1. (+1/0) lies 0.31 eV above the valence-band top and 1.49 eV below the conduction-band bottom. (0/−1) lies 0.53 eV above the valence-band top and 1.27 eV below the conduction-band bottom.", "Counting from the valence-band top, the study from r²SCAN+rVV10's energies, in the same gap, has (+1/0) unsettled at 0.20 eV; (0/−1) at 0.69 eV. That study's energy at a charge of 0 isn't plain r²SCAN's, whose self-interaction tends to spread a carrier. The trapped hole's energy is taken from its orbital, as calculated in the same structure without that carrier.", "At a charge of −1, it has 1 Be at 1.51 Å, where Cl had 1 Be at 1.98 Å, and lies 0.8 Å off the site. At a charge of 0, with one unpaired electron and 57% of the atoms' spin on one Te, it has 1 Be at 1.54 Å, where Cl had 1 Be at 1.98 Å, and lies 1.0 Å off the site. At a charge of +1, it has 1 Be at 1.58 Å and 1 Te at 1.88 Å, where Cl had 1 Be at 1.98 Å, and lies 1.6 Å off the site, and one Cl atom has moved 1.3 Å towards the defect's site.", "With self-interaction taken out, the study in r²SCAN traps a hole 0.69 eV from the valence-band top, at a charge of 0. Methods can differ by half an eV or more on such a carrier, even on one structure.", "The charge 0 is stable by only 0.11 eV, which is within this method's error, so it may not be stable at all.", "The remaining notes are on the crystal's structure and ground state.", "The ground state's band edges weren't searched for again with spin–orbit coupling, so its gap with that may be too wide."]}, "run_times": {"this_property": ["Our DFT code, r²SCAN single point (30 atoms, 12 k-points): 20 s on 4 vCPUs (AMD EPYC).", "Our DFT code, r²SCAN single point (30 atoms, 48 k-points): 16 s on 16 vCPUs (AMD EPYC).", "Our DFT code, r²SCAN single point with band energies, 5 runs (30 atoms): from 13 s (12 k-points, bands at 15 k-points) to 25 s (12 k-points, bands at 28 k-points) on 16 vCPUs, summing to 1.8 min.", "Our DFT code, HSE06 single point with band energies (30 atoms, 8 k-points, bands at 3 k-points): 3.0 min on 32 vCPUs (Intel Xeon).", "Our DFT code, r²SCAN DFPT Γ-point phonons, permittivity and Born charges with their ground state (30 atoms, 24 k-points, further k-points of its own for the field's response): 2.6 min on 16 vCPUs (AMD EPYC).", "Our DFT code, r²SCAN DFPT Γ-point phonons with their ground state (30 atoms, 72 k-points): 9.0 min on 16 vCPUs (Intel Xeon).", "pydefect, finite-size charge corrections, 31 runs: 2 to 4 s each on 4 vCPUs (Intel Xeon), summing to 82 s.", "Its runs, timed or not, include those on the perfect crystal, and the semilocal search for the defect's structures."]}}